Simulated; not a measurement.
{"formula": "KSrMoF6", "space_group": "P-31c", "property": "electric field gradients and quadrupole couplings", "method": {"name": "r²SCAN+U (U = 2.7 eV on Mo)", "program": "dft", "known_error": "In our tests on 74 crystals, none a known magnet or with a U, 83 quadrupole couplings lay typically 10% from the measured ones, but small ones can be far off, and in four salts with nearly degenerate d orbitals Fe's Mössbauer splittings were mostly 1.6 to 3 times too large."}, "notes": ["The gradients are for atoms at rest. Vzz is the tensor's principal value of largest size. A coupling is the size of eQVzz/h, for the isotope's tabulated quadrupole moment Q (Stone, IAEA, INDC(NDS)-0833, 2021).", "The gradients are those of the magnetic state, whose order, uneven filling of the orbitals or slight distortion can give a site a gradient or an asymmetry that the structure's symmetry forbids. Where it makes a site's atoms differ, the largest is given. An NQR line leaves out the hyperfine field of that order, which would split it.", "The remaining notes are on the crystal's structure and ground state.", "The gap in r²SCAN+U may be too narrow, but a U on Mo or W can also open a gap in a crystal that is really a metal.", "r²SCAN+U can choose the wrong magnetic order, or give one to a crystal that really has none."], "caution": "The crystal's structure or ground state is in some doubt; see the notes after the results.", "structure": {"cell": {"a": 6.181, "c": 9.786}, "sites": [["K", "2b", 0, 0, 0], ["Sr", "2c", "1/3", "2/3", 0.25], ["Mo", "2d", "2/3", "1/3", 0.25], ["F", "12i", 0.0425, 0.3854, 0.6396]], "relaxed_in": "r²SCAN+U (U = 2.7 eV on Mo)", "starting_structure": "a calculated one from the Alexandria database"}, "values": {"sites": {"K": {"Vzz_1e21_V_per_m2": 1.17, "asymmetry": 0.0, "Vzz_axis": "along c", "isotope": "39K", "quadrupole_coupling_size_MHz": 1.7, "highest_NQR_line_MHz": 0.851}, "Sr": {"Vzz_1e21_V_per_m2": 8.38, "asymmetry": 0.0, "isotope": "87Sr", "quadrupole_coupling_size_MHz": 61.8, "highest_NQR_line_MHz": 10.3}, "Mo": {"Vzz_1e21_V_per_m2": 2.47, "asymmetry": 0.0, "isotope": "95Mo", "quadrupole_coupling_size_MHz": 1.31, "highest_NQR_line_MHz": 0.394}, "F": {"Vzz_1e21_V_per_m2": 7.0, "asymmetry": 0.2}}}, "ground_state": {"method": "r²SCAN+U", "program": "dft", "energy_above_hull_meV_per_atom": 54, "magnetic_order": "ferromagnetic", "kind_of_order_is_decided_in_this_method": false}, "notes_on_the_results": {"notes": ["The remaining notes are on the crystal's structure and ground state.", "The magnetic order is undecided, since the lowest states are too close to rank with confidence.", "The gap depends on the order: in r²SCAN+U and on the same k-points, another state, with opposed spins and no net moment, has a gap that is 0.11 eV wider."]}, "run_times": {"this_property": ["r²SCAN+U single point with electric field gradients (18 atoms, 144 k-points, spin-polarised): 19 s on 16 vCPUs (Intel Xeon)."]}}